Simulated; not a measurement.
{"formula": "Ag3ClF4", "space_group": "Cc", "property": "refractive index and optical absorption", "method": {"name": "r²SCAN by independent particles, moved to HSE06's gap, without excitons, local fields, phonons or spin–orbit coupling", "program": "dft", "known_error": "We have no test on magnets, and in our tests on 54 other crystals with direct gaps over 1.2 eV, it missed the refractive index measured below the gap by 3% on average."}, "notes": ["The onsets share the error of HSE06's gap. We have no test on such magnets, and in our tests on 44 magnetic insulators of 3d metals HSE06 missed the measured gap by 0.7 eV on average.", "Coordinates of k are in the reciprocal axes of the conventional cell.", "The remaining notes are on the crystal's structure and ground state.", "r²SCAN can choose the wrong magnetic order, or give one to a crystal that really has none."], "caution": "Some of these results are doubtful; see the notes after them.", "values": {"refractive_index_at_long_wavelengths": 3.63, "electronic_permittivity": 14.1, "refractive_index_at_589_nm": 1.11, "refractive_index_at_589_nm_by_polarisation": {"along b": 0.74, "at 10° from a": 0.79, "at 32° from c": 1.83}, "birefringence_at_long_wavelengths": 2.048, "birefringence_at_589_nm": 1.089, "abbe_number": null, "onset_of_direct_absorption_at_1_per_μm_eV": 0.87, "onset_above_band_gap_eV": 0.12, "onset_of_direct_absorption_at_10_per_μm_eV": 0.95, "direct_absorption_at_589_nm_per_μm": 35, "efficiency_of_an_ideal_solar_cell_0.5_μm_thick_by_direct_absorption_percent": 22.4}, "structure": {"cell": {"a": 13.103, "b": 5.802, "c": 7.656, "beta": 111.77}, "sites": [["Ag", "4a", 0, -0.0014, 0], ["Ag", "4a", 0.1017, 0.4919, 0.2313], ["Ag", "4a", 0.3032, -0.0013, 0.1272], ["Cl", "4a", 0.3047, 0.2649, 0.8788], ["F", "4a", 0.0962, 0.317, 0.4779], ["F", "4a", 0.1832, 0.2031, 0.1797], ["F", "4a", 0.4176, 0.2116, 0.5692], ["F", "4a", 0.5159, 0.2871, 0.2694]], "relaxed_in": "r²SCAN", "starting_structure": "a calculated one from the Alexandria database"}, "ground_state": {"method": "r²SCAN", "program": "dft", "energy_above_hull_meV_per_atom": 16, "magnetic_order": "ferrimagnetic", "kind_of_order_is_decided_in_this_method": false}, "notes_on_the_results": {"notes": ["Every transition is moved up by 0.66 eV, which makes the least direct gap 0.87 eV, as in HSE06. The band gap in HSE06 is 0.75 eV, and without a phonon or the flip of a spin nothing is absorbed between the two.", "The transition across r²SCAN's least direct gap, at a point near k = (0.01, 0.29, −0.02), is weak: its Kane energy 2|p|²/m is 0.17 eV, as a mean over polarisations. No transition at that point up to 3.0 eV higher has a mean Kane energy of 1 eV. But absorption is strong just above that gap, so the transition across the least direct gap doesn't describe the edge.", "The polarisations' onsets lie close together: their spread, from where one reaches 1 per μm to where all do, is 0.02 eV.", "Up to 8 eV, the mean ε₂, smoothed by 0.1 eV, has peaks of 41 at 1.2 eV, 1.1 at 4.1 eV and 1.2 at 4.8 eV.", "Light of 589 nm lies above the direct gap, so the index there is the real part of a complex one, which we haven't tested and which can change fast with the wavelength. The mean index doesn't rise from 656 nm to 486, where it is 1.07 and 0.97, so it has no Abbe number.", "The mean indices, the absorption, its onsets and the efficiency are from n and k averaged over the three principal polarisations, whose permittivities are the eigenvalues of the complex tensor. The electronic permittivity is the mean of those eigenvalues in the static limit, and so needn't be the mean index squared. At 589 nm the three polarisations have indices of 0.74, 0.84 and 1.73, and coefficients 4πk/λ of 48, 42 and 13 per μm. The principal polarisations aren't all linear here, so their indices differ from those of linear ones, which give the birefringence. Where the polarisations differ much, a real film or powder can be far from their mean, depending on its grains' size and orientation. For the first polarisation, ε₁ is negative, and a flat face would reflect 63% of the light, so the coefficient says how fast light dies away inside the crystal, and not how much of a beam is absorbed. Strong transitions at lower photon energies push at least one polarisation's ε₁ near or below zero there. Local fields and those transitions' lifetimes would move and weaken that resonance, so the values at this wavelength are only rough.", "Sunlight (AM1.5G) offers 57.8 mA/cm² above the band gap of 0.75 eV, of which a film 500 nm thick on a mirror, with no reflection at its front, absorbs 52.1 by direct transitions. With only the radiative loss of a perfect absorber with that gap, a film's efficiency would be 22.4%. That is as uncertain as the absorption near the edge.", "The shift exceeds the gap that it corrects, so the strength of the absorption near the edge is uncertain. Where that absorption is strong, the index is uncertain too, even at long wavelengths. In a magnet one shift for all transitions is crude, and those within an ion's own shell, which colour many such crystals, are missing.", "The remaining notes are on the crystal's structure and ground state.", "The crystal's relaxation moved far from the starting structure.", "Without a U, the gap in r²SCAN of a compound with moments on an open d shell can be several times too narrow."]}, "run_times": {"this_property": ["HSE06 single point with band energies, 4 runs (16 atoms, 30 k-points, spin-polarised): from 2.0 min (bands at 10 k-points) to 3.1 min (bands at 9 k-points) on 16 vCPUs, summing to 9.5 min.", "PBEsol+U single point, 2 runs (16 atoms, 12 k-points, spin-polarised): 16 to 17 s each on 4 vCPUs (Intel Xeon).", "PBEsol+U search for the lowest filling of the orbitals (16 atoms, 12 k-points, spin-polarised, light settings): 24 s on 4 vCPUs (Intel Xeon).", "r²SCAN single point with independent-particle optics (16 atoms, 240 k-points, 147 bands, k·p interpolation between the k-points, spin-polarised): 4.2 min on 16 vCPUs (Intel Xeon).", "r²SCAN single point with independent-particle optics (16 atoms, 240 k-points, 1 k-point for the optics, 20 empty bands, spin-polarised): 91 s on 16 vCPUs (AMD EPYC).", "Together these used 4.1 vCPU-hours."]}}